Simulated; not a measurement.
{"formula": "BaAg2SnS4", "space_group": "I222", "property": "the band gap in the modified Becke–Johnson potential, a semilocal stand-in for a hybrid", "method": {"name": "the mBJ potential, starting from the crystal as relaxed in r²SCAN", "program": "VASP 6.6.1", "run_in": "mBJ", "in_general": "Tran and Blaha's potential (2009) is made for gaps. It is self-consistent on the ground state's structure and magnetic order, without spin–orbit coupling. In our tests against measured gaps, it erred by 0.2 eV without bias for 29 common s–p semiconductors, where r²SCAN was 0.55 too low. mBJ averaged 0.7 too low for wide-gap insulators, 0.4 for empty d shells and 1.3 for copper(I). Open d shells can be far off. VASP gives the potential and its levels, and our own scripts find the band edges.", "caveats": ["The authors of mBJ fitted its two parameters to the measured band gaps of 23 solids, and this crystal may have been among them."]}, "values": {"band_gap_in_mBJ_in_eV": 1.31, "excess_of_the_least_direct_gap_over_the_band_gap_in_mBJ_in_eV": 0.31}, "structure": {"cell": {"a": 6.862, "b": 7.232, "c": 8.188}, "sites": [["Ag", "4i", 0, 0, 0.3134], ["Ba", "2b", 0.5, 0, 0], ["Sn", "2d", 0, 0.5, 0], ["S", "8k", 0.2031, 0.3088, 0.1701]], "relaxed_in": "r²SCAN", "starting_structure": "a measured one from the Crystallography Open Database"}, "notes_on_the_results": {"notes": ["Band gap in mBJ, by VASP, on the structure that r²SCAN gave: 1.31 eV, indirect, from the zone-boundary point k = (0, 0, 1) to Γ. The least direct gap is 1.62 eV, at the zone-boundary point k = (0, 0, 1). Here k is in the reciprocal axes of the conventional cell.", "The potential's strength c, which follows from the cell's mean of |∇ρ|/ρ, is 1.27. Becke and Johnson's own potential has c = 1.", "Band gap in r²SCAN itself, by our DFT code in the ground state: 0.82 eV, indirect, from the zone-boundary point k = (0, 0, 1) to Γ."]}, "run_times": {"this_calculation": ["VASP, mBJ ground state and band-edge search (8 atoms, 96 k-points): 2.0 min on 16 vCPUs (Intel Xeon)."]}}